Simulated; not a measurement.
{"material": "amorphous SiO₂/largely crystalline HfO₂ with an oxide layer of 50% Li and 50% U", "family": "dipole layers between amorphous silica and largely crystalline hafnia", "design": {"dopant": "Li", "codopant": "U", "share": 50}, "added_cations_1e14_per_cm2": {"Li": 3.63, "U": 3.63}, "method": "Learned potentials made this structure. NEP89 quenched the two films, and PET-MAD relaxed them, and then, with every mass set to 25 u, melted the middle of the stack at 5000 K, held it at 3200 K for 4.5 ps, cooled it to 1400 K in 9 ps and then to 100 K, and relaxed it. r²SCAN at 500 eV (PAW, Γ point, dipole correction) then relaxed it for up to 12 steps, towards 0.12 eV/Å. Atoms tagged 0 stayed where the potentials put them, and those tagged 2 moved as one body. The undoped stacks' and crystalline oxides' values were calculated beforehand in the DFT code, with the same PAW files. A threshold shift is the vacuum step of a blank, which is the same stack with a layer of HfO₂, less this stack's.", "check_against_measurements": "This method missed its check: for six elements, differences between mean shifts were 0.32 V off, where 0.25 was allowed and predicting no change gives 0.44. That supports a large change's direction, and not its size. The other quantities are unchecked. No measured shift was compared for Li. No measured shift was compared for U.", "limits": "There is no silicon channel, gate metal or fixed charge, and the layer was put at the interface by hand. The potentials have no explicit long-range electrostatics. PET-MAD's energies favour large dipoles more than r²SCAN's do, so it probably exaggerates differences between layers. The slab's free faces can set its gap. The melt's height is fixed by an assumed volume for each oxide, which the added thickness mostly repeats.", "note": "This is one small glass. Its step scatters from glass to glass by 0.6 to 1.2 V, depending on the layer, so only the mean of many is a prediction. A state's shares are as the DFT code divides it among the atoms, and another division would give other shares.", "zero_of_the_shifts": "The blank only adds HfO₂ to HfO₂, which should shift nothing, yet its vacuum step lies 0.26 ± 0.05 V from that of the stack with no layer, for an unknown cause. So the zero of these shifts is unsure by about that much, and those from the blank were mostly more negative than the measured ones.", "threshold_shift_of_all_cells_V": {"mean": -0.603, "standard_error": 0.077, "cells": 122, "mean_from_the_stack_with_no_layer": -0.338}, "r2SCAN": {"vacuum_step_hafnia_less_silica_eV": -0.918, "slab_gap_eV": 1.532, "highest_filled_state_shares": {"O": 0.92, "Si": 0.05, "Hf": 0.0, "U": 0.0, "Li": 0.02}, "lowest_empty_state_shares": {"O": 0.1, "Si": 0.0, "Hf": 0.0, "U": 0.89, "Li": 0.0}, "threshold_shift_V": -0.722, "largest_force_left_eV_per_angstrom": 0.085, "dopants": {"Li": {"effective_coordination_number": 3.36, "oxygen_bond_angstrom": 1.987, "share_of_its_oxygens_on_Si": 0.47, "share_of_its_oxygens_on_Hf": 0.53}, "U": {"effective_coordination_number": 4.71, "oxygen_bond_angstrom": 2.028, "share_of_its_oxygens_on_Si": 0.2, "share_of_its_oxygens_on_Hf": 0.6}}, "Si_O_Si_bridges": 43, "oxygens_on_one_Si": 10, "O_O_bonds": 0}, "HSE06_on_that_structure": {"vacuum_step_hafnia_less_silica_eV": -0.937, "slab_gap_eV": 3.008}, "structure_from_the_learned_potentials": {"cell_angstrom": [10.5, 10.5, 29.0], "elements": "O O Si O Si O Si O O O O Si O Si O O Si O O O O O O Si O O O O Si O O O Si Si Si O O Si O O Si O Si O O Si Si O O Si O Si Si O Si Si O O O O O O O O O O O Si O O Si Si O O Hf Hf O O O Hf Hf O O O O Hf Hf O Hf O Hf Hf O O O O O O O Hf Hf O O O O O O O O O Hf Hf O O O Hf Hf O O Hf O Hf O O O O Hf O Hf Hf O Hf Hf O O O O O Hf O Hf O O O O O O O U O Li Li O U Li O O O O Li U O U O O O", "tags": "0000110011101101010100000011000010000101101100111010111101000110010010101112212211121221222121112122111121111221121212222122211122211222121212211111111111111111111111", "positions_angstrom": [[2.664, 7.051, 7.513], [5.564, 3.476, 7.984], [6.219, 0.589, 7.014], [2.446, 10.055, 8.924], [5.501, 6.996, 10.836], [7.899, 1.672, 10.626], [6.163, 3.412, 6.484], [1.375, 8.033, 5.48], [7.712, 2.162, 13.384], [8.761, 8.172, 11.64], [0.549, 6.756, 11.948], [8.824, 4.387, 7.302], [3.142, 4.163, 12.6], [4.614, 4.268, 11.933], [7.292, 1.156, 8.126], [7.391, 1.778, 18.009], [5.41, 6.345, 5.99], [4.207, 7.173, 9.822], [6.736, 7.254, 5.681], [9.763, 0.165, 9.329], [0.376, 8.959, 7.732], [8.032, 5.595, 7.982], [9.531, 3.603, 8.542], [0.558, 3.048, 8.564], [3.46, 4.846, 8.563], [6.916, 9.828, 6.28], [2.381, 6.104, 14.181], [7.39, 9.751, 9.985], [0.179, 8.973, 6.133], [4.008, 6.889, 5.296], [3.392, 2.081, 8.585], [5.607, 4.732, 5.667], [2.509, 9.603, 16.173], [7.649, 8.38, 6.472], [3.836, 6.4, 8.44], [9.908, 4.815, 6.161], [5.872, 1.86, 6.017], [0.791, 2.09, 11.636], [5.21, 6.528, 7.589], [0.634, 8.775, 10.37], [6.635, 3.12, 14.141], [7.77, 8.082, 8.082], [7.441, 9.104, 11.47], [9.518, 6.775, 9.688], [9.162, 8.438, 5.834], [3.307, 0.58, 7.962], [8.041, 6.794, 9.009], [7.618, 4.126, 14.963], [5.554, 2.443, 15.166], [0.934, 4.253, 6.056], [9.898, 1.364, 12.107], [4.21, 3.451, 8.848], [8.15, 0.584, 9.426], [4.602, 3.562, 10.448], [0.714, 9.765, 9.094], [8.287, 1.294, 12.177], [0.987, 2.714, 5.434], [5.014, 5.848, 11.833], [1.383, 4.032, 7.585], [1.86, 5.415, 5.423], [4.829, 0.07, 7.71], [0.89, 2.915, 10.151], [5.755, 3.684, 12.903], [2.594, 0.757, 6.507], [7.766, 3.491, 6.502], [0.215, 3.479, 16.141], [0.278, 0.039, 5.627], [2.464, 6.873, 5.893], [7.676, 10.308, 12.525], [0.528, 1.597, 7.816], [10.129, 7.625, 10.941], [1.073, 1.298, 6.286], [6.685, 10.168, 16.158], [10.431, 5.436, 14.495], [8.83, 5.276, 19.52], [2.582, 8.789, 23.283], [1.111, 8.792, 21.889], [7.822, 4.718, 17.682], [9.082, 8.8, 21.682], [2.584, 1.787, 23.282], [0.956, 0.128, 18.412], [0.547, 7.453, 16.198], [2.39, 8.948, 14.696], [1.436, 0.04, 23.704], [7.746, 6.935, 19.659], [2.583, 5.285, 23.28], [10.499, 3.538, 22.167], [5.087, 5.191, 18.17], [7.836, 5.29, 23.267], [3.881, 7.038, 23.653], [5.246, 7.039, 22.177], [3.587, 1.882, 19.567], [3.88, 0.038, 23.658], [10.262, 3.604, 19.934], [1.194, 0.036, 16.387], [5.039, 0.135, 19.891], [9.082, 1.789, 21.685], [9.949, 8.546, 14.101], [1.114, 5.288, 21.884], [5.244, 0.039, 22.18], [3.648, 5.364, 19.535], [10.169, 5.411, 17.903], [10.213, 0.074, 20.087], [4.869, 2.056, 17.912], [3.828, 8.793, 21.697], [3.849, 0.036, 16.255], [2.163, 5.328, 18.027], [4.993, 3.466, 20.077], [9.189, 0.072, 15.922], [6.358, 8.79, 21.884], [5.247, 3.538, 22.177], [1.014, 3.611, 18.276], [7.718, 10.439, 19.688], [6.36, 1.787, 21.89], [2.405, 1.905, 14.579], [0.001, 7.039, 22.166], [3.73, 8.745, 19.552], [9.133, 7.042, 23.635], [6.69, 0.037, 23.702], [7.835, 8.79, 23.269], [9.086, 5.291, 21.682], [8.826, 8.659, 19.61], [1.436, 3.539, 23.704], [9.131, 0.042, 23.645], [3.832, 1.786, 21.696], [3.041, 3.993, 15.799], [3.83, 2.037, 16.075], [2.458, 8.734, 17.62], [7.838, 1.788, 23.273], [10.498, 0.042, 22.17], [3.88, 3.535, 23.653], [9.108, 4.881, 16.024], [8.789, 1.731, 19.587], [6.36, 5.29, 21.883], [6.691, 3.543, 23.698], [1.438, 7.036, 23.698], [4.891, 7.061, 20.109], [9.131, 3.541, 23.638], [1.021, 7.05, 18.215], [3.832, 5.285, 21.697], [6.283, 3.586, 18.431], [1.114, 1.79, 21.888], [6.692, 7.041, 23.697], [5.148, 8.752, 18.104], [1.981, 1.112, 11.832], [6.84, 6.546, 10.043], [2.455, 7.18, 19.662], [2.47, 3.571, 19.792], [6.234, 10.452, 17.966], [2.304, 1.98, 17.836], [10.449, 1.523, 16.118], [6.116, 6.927, 18.628], [10.283, 8.878, 18.161], [8.838, 8.801, 16.027], [1.477, 5.016, 11.595], [10.285, 7.0, 19.968], [2.517, 0.041, 19.664], [7.686, 3.532, 19.914], [6.017, 8.317, 11.656], [2.416, 0.31, 13.371], [1.769, 3.867, 14.362], [8.422, 6.95, 15.886], [0.939, 7.318, 14.159], [10.236, 1.755, 18.147], [0.7, 3.435, 12.679], [7.766, 8.743, 17.831]]}, "structure_after_r2SCAN": {"cell_angstrom": [10.5, 10.5, 29.0], "elements": "O O Si O Si O Si O O O O Si O Si O O Si O O O O O O Si O O O O Si O O O Si Si Si O O Si O O Si O Si O O Si Si O O Si O Si Si O Si Si O O O O O O O O O O O Si O O Si Si O O Hf Hf O O O Hf Hf O O O O Hf Hf O Hf O Hf Hf O O O O O O O Hf Hf O O O O O O O O O Hf Hf O O O Hf Hf O O Hf O Hf O O O O Hf O Hf Hf O Hf Hf O O O O O Hf O Hf O O O O O O O U O Li Li O U Li O O O O Li U O U O O O", "tags": "0000110011101101010100000011000010000101101100111010111101000110010010101112212211121221222121112122111121111221121212222122211122211222121212211111111111111111111111", "positions_angstrom": [[2.664, 7.051, 7.513], [5.564, 3.476, 7.984], [6.219, 0.589, 7.014], [2.446, 10.055, 8.924], [5.524, 7.04, 10.814], [7.941, 1.686, 10.611], [6.163, 3.412, 6.484], [1.375, 8.033, 5.48], [7.832, 2.207, 13.338], [8.759, 8.137, 11.617], [0.604, 6.711, 11.812], [8.824, 4.387, 7.302], [3.182, 4.23, 12.45], [4.69, 4.309, 11.863], [7.292, 1.156, 8.126], [7.72, 1.955, 17.686], [5.41, 6.345, 5.99], [4.217, 7.188, 9.814], [6.736, 7.254, 5.681], [9.776, 0.184, 9.31], [0.376, 8.959, 7.732], [8.032, 5.595, 7.982], [9.531, 3.603, 8.542], [0.558, 3.048, 8.564], [3.46, 4.846, 8.563], [6.916, 9.828, 6.28], [2.732, 6.305, 13.986], [7.415, 9.764, 9.974], [0.179, 8.973, 6.133], [4.008, 6.889, 5.296], [3.392, 2.081, 8.585], [5.607, 4.732, 5.667], [2.873, 9.791, 15.902], [7.649, 8.38, 6.472], [3.836, 6.4, 8.44], [9.908, 4.815, 6.161], [5.872, 1.86, 6.017], [0.849, 2.067, 11.606], [5.21, 6.528, 7.589], [0.627, 8.809, 10.372], [6.85, 3.303, 14.016], [7.77, 8.082, 8.082], [7.471, 9.116, 11.454], [9.542, 6.789, 9.64], [9.162, 8.438, 5.834], [3.307, 0.58, 7.962], [8.055, 6.798, 8.996], [7.905, 4.393, 14.613], [5.883, 2.775, 15.212], [0.934, 4.253, 6.056], [9.973, 1.311, 12.057], [4.21, 3.451, 8.848], [8.171, 0.596, 9.411], [4.666, 3.561, 10.416], [0.719, 9.778, 9.085], [8.364, 1.298, 12.144], [0.987, 2.714, 5.434], [5.08, 5.882, 11.815], [1.383, 4.032, 7.585], [1.86, 5.415, 5.423], [4.829, 0.07, 7.71], [0.909, 2.966, 10.147], [5.832, 3.694, 12.812], [2.594, 0.757, 6.507], [7.766, 3.491, 6.502], [0.451, 3.631, 15.868], [0.278, 0.039, 5.627], [2.464, 6.873, 5.893], [7.742, 10.318, 12.506], [0.528, 1.597, 7.816], [10.139, 7.627, 10.901], [1.073, 1.298, 6.286], [7.067, 10.34, 15.837], [10.816, 5.589, 14.29], [9.138, 5.47, 19.227], [2.913, 8.986, 22.981], [1.443, 8.989, 21.587], [8.12, 4.905, 17.373], [9.414, 8.997, 21.38], [2.915, 1.984, 22.98], [1.276, 0.317, 18.123], [0.845, 7.67, 15.89], [2.789, 9.14, 14.421], [1.767, 0.237, 23.401], [8.071, 7.13, 19.331], [2.914, 5.482, 22.978], [10.831, 3.735, 21.865], [5.391, 5.364, 17.859], [8.168, 5.487, 22.965], [4.212, 7.234, 23.351], [5.577, 7.236, 21.875], [3.904, 2.057, 19.314], [4.211, 0.235, 23.356], [10.58, 3.808, 19.632], [1.557, 0.227, 16.096], [5.356, 0.296, 19.597], [9.414, 1.986, 21.383], [10.35, 8.722, 13.777], [1.446, 5.484, 21.582], [5.575, 0.236, 21.878], [3.973, 5.565, 19.244], [10.478, 5.615, 17.595], [10.526, 0.255, 19.779], [5.182, 2.186, 17.697], [4.16, 8.99, 21.395], [4.202, 0.24, 16.015], [2.468, 5.538, 17.768], [5.315, 3.664, 19.776], [9.558, 0.238, 15.589], [6.689, 8.987, 21.582], [5.578, 3.735, 21.874], [1.336, 3.82, 18.006], [8.024, 10.638, 19.375], [6.692, 1.984, 21.588], [2.722, 2.107, 14.351], [0.333, 7.236, 21.864], [4.073, 8.933, 19.259], [9.464, 7.239, 23.333], [7.021, 0.234, 23.4], [8.166, 8.987, 22.966], [9.417, 5.488, 21.38], [9.153, 8.854, 19.313], [1.767, 3.736, 23.402], [9.463, 0.239, 23.343], [4.163, 1.983, 21.394], [3.222, 4.157, 15.655], [4.075, 2.25, 15.904], [2.794, 8.904, 17.328], [8.169, 1.985, 22.971], [10.829, 0.239, 21.868], [4.212, 3.732, 23.35], [9.357, 5.102, 15.753], [9.1, 1.927, 19.286], [6.692, 5.487, 21.58], [7.022, 3.74, 23.396], [1.77, 7.233, 23.396], [5.225, 7.253, 19.79], [9.462, 3.738, 23.336], [1.344, 7.253, 17.934], [4.163, 5.482, 21.394], [6.573, 3.755, 18.116], [1.445, 1.987, 21.586], [7.023, 7.238, 23.394], [5.482, 8.947, 17.79], [2.052, 1.095, 11.686], [6.86, 6.569, 10.036], [2.772, 7.39, 19.382], [2.783, 3.76, 19.501], [6.567, 10.631, 17.651], [2.614, 2.164, 17.571], [10.753, 1.683, 15.848], [6.43, 7.117, 18.272], [10.586, 9.081, 17.834], [9.18, 8.986, 15.718], [1.22, 4.867, 11.326], [10.608, 7.209, 19.661], [2.831, 0.222, 19.373], [7.997, 3.721, 19.591], [6.031, 8.356, 11.644], [2.723, 0.442, 13.203], [1.932, 4.024, 14.204], [8.713, 7.149, 15.571], [1.328, 7.509, 13.876], [10.556, 1.94, 17.854], [0.744, 3.405, 12.631], [8.094, 8.951, 17.519]]}, "run_times": ["melt and quench of 2 cells with the learned potential PET-MAD, 64 runs (166 atoms): 2,204 to 5,526 s each on 4 vCPUs (AMD EPYC, Intel Xeon).", "r²SCAN relaxation, 127 runs (166 atoms): 460 to 5,782 s each on 16 vCPUs (AMD EPYC, Intel Xeon).", "HSE06 single point, 4 runs (166 atoms): 668 to 1,312 s each on 16 vCPUs (AMD EPYC, Intel Xeon)."]}